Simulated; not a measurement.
{"formula": "Co2NiPt", "space_group": "I-4m2", "property": "orbital make-up of the electronic states", "method": {"name": "r²SCAN, with Löwdin's projections of the states", "program": "our DFT code", "known_error": "In our tests on 61 crystals, our DFT code and VASP agreed within 0.05 eV on a centre and 1 point on a share nine times in ten, but another choice of orbitals often changes a share by 10 to 60% of itself, and typically moves a centre by 0.1 eV, or by 0.3 for an early metal's d and 0.7 for a metal's p."}, "notes": ["Our DFT code projects the states on free atoms' orbitals, made orthogonal by Löwdin's method, and our own script averages over energy, so counts and shares are approximate.", "A shell's centre is the mean energy of the middle 80% of its filled states, over all its element's atoms, and its marks are the means around their 10% and 90% points. Its count includes its share of the bonds, so a formally empty shell has one too.", "Energies are from the Fermi level, and states are counted down to −12 eV. A shell may have gaps between its marks, so its centre is a mean and needn't be a level. Weight in a distant band can pull a mark far out, and the centre too.", "Densities of states are of both spins, and are converged to about 5%, except beside narrow peaks and in dips. Those at the Fermi level are averaged over about 0.1 eV, so beside a steep edge they take in its tail.", "The rest of the states lies in shells that aren't named, such as most elements' outer s, or in no orbital, as between the atoms. Most metals' empty p shells aren't projected on, so their neighbours' counts and shares take in part of that weight.", "These states are calculated without spin–orbit coupling, which would split Pt 5d.", "The remaining notes are on the crystal's structure and ground state.", "r²SCAN puts the magnetic metals Cr, Fe and Co too low in energy beside many of their compounds, so one that has been made can seem unstable, most of all where that element is among its competing phases.", "r²SCAN can give a metal moments that are too large, or that the real one lacks, and can choose the wrong order."], "values": {"filled_shells": {"Co 3d": {"electrons_per_atom": 7.7, "centre_eV": -2.85, "lower_mark_eV": -5.2, "upper_mark_eV": -0.8}, "Ni 3d": {"electrons_per_atom": 8.8, "centre_eV": -2.2, "lower_mark_eV": -4.5, "upper_mark_eV": -0.9}, "Pt 5d": {"electrons_per_atom": 9.0, "centre_eV": -4.17, "lower_mark_eV": -6.0, "upper_mark_eV": -1.3}}, "states_at_the_fermi_level_per_eV_per_atom": 0.69, "mean_states_per_eV_per_atom_in_ranges_from_the_fermi_level": {"−1.5 to 0 eV": 1.29, "−0.3 to 0 eV": 0.79, "0 to 0.3 eV": 0.69, "0 to 1.5 eV": 0.95}, "shares_at_the_fermi_level_percent": {"Co 3d": 54, "Ni 3d": 21, "Pt 5d": 12, "the rest": 13}, "states_at_the_fermi_level_per_eV_per_atom_of_its_element": {"Co 3d": 0.74, "Ni 3d": 0.58, "Pt 5d": 0.34}}, "structure": {"cell": {"a": 3.701, "c": 7.028}, "sites": [["Co", "2a", 0, 0, 0], ["Co", "2c", 0, 0.5, 0.25], ["Ni", "2b", 0, 0, 0.5], ["Pt", "2d", 0, 0.5, 0.75]], "relaxed_in": "r²SCAN", "starting_structure": "a calculated one from the Alexandria database"}, "ground_state": {"method": "r²SCAN", "program": "our DFT code", "energy_above_hull_meV_per_atom": 31, "magnetic_order": "ferromagnetic"}, "notes_on_the_results": {"notes": ["Within 1.5 eV of the Fermi level the density of states, per eV and atom and averaged over about 0.1 eV, is highest (2.31) at −1.20 eV. Within 1.5 eV of the Fermi level it is lowest (0.39) at the upper end of that range.", "The remaining notes are on the crystal's structure and ground state.", "The crystal lies 31 meV per atom above another structure of this formula, one from our own calculations in space group Cmcm."]}, "run_times": {"this_property": ["Our DFT code, r²SCAN single point with density of states (4 atoms, 11×11×11 k-mesh, 20×20×20 k-mesh for the density of states, spin-polarised): 24 s on 16 vCPUs (AMD EPYC)."]}}